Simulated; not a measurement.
{"formula": "AuAlBi", "space_group": "P4/nmm", "property": "electric field gradients and quadrupole couplings", "method": {"name": "r²SCAN", "program": "dft", "known_error": "These runs use's own PAW data, which differ from the ground state's."}, "notes": ["Spin–orbit coupling is left out, which can move the gradients at and beside Au and Bi. In our tests it moved some heavy elements' by next to nothing, and Bi's in Bi₂Se₃ by over half."], "caution": "Some of these results are doubtful; see the notes after them.", "structure": {"origin_choice": 2, "cell": {"a": 4.239, "c": 7.341}, "sites": [["Au", "2c", 0.25, 0.25, 0.2034], ["Al", "2a", 0.75, 0.25, 0], ["Bi", "2c", 0.25, 0.25, 0.6174]], "relaxed_in": "r²SCAN", "starting_structure": "a calculated one from the Alexandria database"}, "values": {"sites": {"Au": {"Vzz_1e21_V_per_m2": -1.55, "asymmetry": 0.0, "isotope": "197Au", "quadrupole_coupling_size_MHz": 20.5, "highest_NQR_line_MHz": 10.2}, "Al": {"Vzz_1e21_V_per_m2": 0.37, "asymmetry": 0.0, "isotope": "27Al", "quadrupole_coupling_size_MHz": 1.31, "highest_NQR_line_MHz": 0.393}, "Bi": {"Vzz_1e21_V_per_m2": -18.5, "asymmetry": 0.0, "Vzz_axis": "along c (towards a neighbouring Au)", "isotope": "209Bi", "quadrupole_coupling_size_MHz": 189, "highest_NQR_line_MHz": 31.5}}}, "ground_state": {"method": "r²SCAN", "program": "dft", "energy_above_hull_meV_per_atom": 126, "magnetic_order": "none"}, "notes_on_the_results": {"notes": ["The gradients are for atoms at rest. Vzz is the tensor's principal value of largest size. A coupling is the size of eQVzz/h, for the isotope's tabulated quadrupole moment Q (Stone, IAEA, INDC(NDS)-0833, 2021, and for Bi arXiv:2503.19488).", "By Löwdin's projections in the DFT code, Bi's p orbital along the axis of Vzz holds 1.11 electrons, and the two across it 1.03 each on average. These counts move charge from anions to cations, so they compare only between sites with like neighbours, and to about 0.03 electron. In our tests an imbalance of under 0.2 electron followed the gradient poorly.", "The gradient at Au is less sure than the known error says. Those of linear gold(I) were 11 to 38% too small, and those of square-planar gold(III) up to 1.9 mm/s off, most of all where the measured one is near zero.", "At Au and Al, a coarser mesh of k-points may change the gradient by up to a quarter, or by 0.04 × 10²¹ V/m² where it is small."]}, "run_times": {"this_property": ["r²SCAN single point with electric field gradients (6 atoms, 3,072 k-points): 66 s on 4 vCPUs (Intel Xeon).", "r²SCAN single point with electric field gradients on a coarser k-mesh as a check (6 atoms, 1,440 k-points): 22 s on 4 vCPUs (Intel Xeon).", "r²SCAN single point (6 atoms, 648 k-points): 10 s on 4 vCPUs (AMD EPYC).", "Together these used 6.5 vCPU-minutes."]}}